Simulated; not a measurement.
{"material": "amorphous Ge₀.₇Al₀.₃O₁.₈₅ on 4H-SiC", "family": "amorphous insulators on GaN and silicon carbide", "design": {"channel": "4H-SiC", "host": "Ge", "guest": "Al", "share": 0.3, "nitrogen": 0}, "what": "one cell of amorphous Ge₀.₇Al₀.₃O₁.₈₅", "formula": "Al12Ge28O74", "method": "Quenched from the melt with the learned potential PET-MAD, which also gave the vibrations, and relaxed with its cell in r²SCAN (our DFT code). The gap with vibrations is from one snapshot, so its difference from the gap at rest is noisy. A gap is at Γ. It passes over one filled level for every 20 anions, and up to as many empty ones that are spread over fewer than ten atoms. The optical permittivity is from r²SCAN in VASP.", "check_against_measurements": {"summary": "Barriers for holes were compared with 18 photoemission values from three groups, mostly of simple oxides on GaN. A change of insulator within one group's values was 0.63 eV off, against 1.03 eV for predicting no change, but among the metal oxides alone it was hardly better than predicting no change. Barriers for electrons failed the same check (1.6 eV off, no better than no change), and oxynitrides, the interface's own dipole and the other properties are unchecked.", "properties": {"barrier for holes": {"bar": "missed, with an error in a change of 0.63 eV, where 0.5 was allowed and predicting no change gives 1.03", "least_change_taken_as_resolved": "0.65 eV"}}, "failed": {"barrier for electrons": "an error in a change of 1.63 eV, against a bar of 0.50 and 1.60 for predicting no change"}}, "known_limit": "Against 12 measured cases on GaN and SiC, ten of this method's conduction edges were within about 0.8 eV, as often high as low. MgO's was about 3 eV too low, and that of an oxide of Al and Ti 1.5 eV too high. So a change in the barrier for electrons between insulators was no better than predicting none.", "caveats": ["By our own rule, a cell is partly crystallised if its cations' strongest Bragg peak is over half a perfect crystal's. Glassy ones have 0.15 to 0.4 of it, and some lie between.", "The hybrid's gaps of these glasses can miss those of real films by about 2 eV either way. Silica's is 9.9 eV against a measured 8.9 (Afanas'ev and Stesmans, 2000), and MgO's barriers on GaN are 2.3 eV for holes and 0.1 for electrons, against a measured 1.2 and 2.8 (Supardan and colleagues, 2019)."], "quench_ps": 14.7, "partly_crystallised": false, "density_g_cm3": 3.589, "optical_permittivity_zz": 2.677, "gap_ev": {"r2scan": 3.448, "hse06": 4.631, "dielectric_dependent_pbe0": 6.688, "dielectric_dependent_pbe0_with_vibrations": 6.55}, "cations": {"Al": {"anions_around": 4.583, "median_bond_angstrom": 1.808}, "Ge": {"anions_around": 4.107, "median_bond_angstrom": 1.752}}, "largest_force_left_ev_angstrom": 0.119, "structure_from_learned_potential": {"lattice_angstrom": [[11.902, 0.0, 0.0], [0.0, 11.902, 0.0], [0.0, 0.0, 11.902]], "sites_fractional": [["Al", 0.6072, 0.1175, 0.6254], ["O", 0.7125, 0.217, 0.1701], ["O", 0.6905, 0.4378, 0.0838], ["O", 0.4574, 0.3169, 0.7854], ["O", 0.5902, 0.2607, 0.9766], ["O", 0.8397, 0.4516, 0.6008], ["Al", 0.4734, 0.3385, 0.642], ["Al", 0.5714, 0.03, 0.2102], ["O", 0.9251, 0.5708, 0.7834], ["Ge", 0.8016, 0.1182, 0.2357], ["O", 0.157, 0.6902, 0.3901], ["O", 0.7248, 0.6385, 0.6644], ["Ge", 0.3648, 0.5632, 0.9298], ["Ge", 0.8587, 0.111, 0.5824], ["O", 0.4409, 0.47, 0.4399], ["O", 0.3012, 0.4359, 0.9531], ["O", 0.4759, 0.1519, 0.2627], ["Ge", 0.1069, 0.9793, 0.9584], ["O", 0.6183, 0.1396, 0.7696], ["O", 0.3605, 0.9044, 0.026], ["Ge", 0.3136, 0.3963, 0.4534], ["Al", 0.0401, 0.5172, 0.6995], ["O", 0.4964, 0.398, 0.2238], ["O", 0.3191, 0.1061, 0.6965], ["Al", 0.1807, 0.3798, 0.8965], ["Ge", 0.4627, 0.985, 0.9723], ["O", 0.8434, 0.2876, 0.981], ["O", 0.5647, 0.0268, 0.0644], ["O", 0.8604, 0.8051, 0.5749], ["O", 0.4975, 0.206, 0.5729], ["O", 0.409, 0.1183, 0.9071], ["O", 0.6963, 0.5441, 0.8655], ["O", 0.0994, 0.0404, 0.3581], ["O", 0.2025, 0.2667, 0.7972], ["Ge", 0.4517, 0.5187, 0.2993], ["Ge", 0.7066, 0.4995, 0.5767], ["O", 0.0389, 0.716, 0.9315], ["O", 0.9242, 0.0653, 0.167], ["O", 0.8581, 0.0255, 0.7084], ["Ge", 0.1817, 0.6135, 0.5103], ["Ge", 0.9679, 0.4814, 0.2674], ["O", 0.9681, 0.433, 0.4035], ["Ge", 0.3735, 0.0376, 0.311], ["O", 0.5082, 0.9987, 0.6152], ["O", 0.7354, 0.7542, 0.2815], ["O", 0.888, 0.79, 0.1014], ["Ge", 0.5262, 0.2119, 0.8559], ["Al", 0.1227, 0.0539, 0.5007], ["O", 0.5356, 0.6363, 0.2886], ["O", 0.8591, 0.5784, 0.2433], ["Al", 0.2679, 0.795, 0.0569], ["Ge", 0.1736, 0.8983, 0.709], ["Ge", 0.2178, 0.158, 0.1302], ["Ge", 0.5331, 0.8919, 0.7158], ["O", 0.035, 0.8481, 0.7234], ["Ge", 0.3535, 0.6956, 0.6987], ["O", 0.2902, 0.6777, 0.9732], ["O", 0.3222, 0.3492, 0.5961], ["Ge", 0.9309, 0.9133, 0.6464], ["Ge", 0.8037, 0.6897, 0.167], ["Al", 0.9459, 0.3711, 0.5328], ["O", 0.8901, 0.1716, 0.3462], ["Ge", 0.7931, 0.6327, 0.8043], ["O", 0.9141, 0.2393, 0.5793], ["O", 0.3243, 0.2583, 0.1158], ["O", 0.0822, 0.327, 0.9895], ["O", 0.3126, 0.5333, 0.2596], ["O", 0.5173, 0.9151, 0.8559], ["O", 0.8187, 0.7645, 0.8633], ["O", 0.1816, 0.1102, 0.991], ["O", 0.1882, 0.9426, 0.5745], ["O", 0.4966, 0.5607, 0.9979], ["O", 0.0817, 0.6249, 0.613], ["O", 0.9345, 0.5114, 0.0067], ["O", 0.2676, 0.7997, 0.7588], ["O", 0.4765, 0.9411, 0.2823], ["Ge", 0.0141, 0.12, 0.2755], ["O", 0.0894, 0.5475, 0.2124], ["O", 0.3127, 0.6522, 0.5655], ["Ge", 0.7191, 0.7767, 0.5952], ["Ge", 0.9301, 0.8064, 0.961], ["O", 0.2729, 0.0437, 0.2049], ["O", 0.9352, 0.3631, 0.185], ["O", 0.1483, 0.1857, 0.5532], ["O", 0.0655, 0.3897, 0.6311], ["O", 0.3311, 0.0605, 0.4468], ["O", 0.6774, 0.8718, 0.6954], ["O", 0.1749, 0.0024, 0.8217], ["O", 0.3151, 0.2908, 0.3514], ["O", 0.2526, 0.7467, 0.1927], ["O", 0.702, 0.0211, 0.271], ["O", 0.6969, 0.5525, 0.4399], ["Al", 0.3921, 0.0931, 0.5759], ["Ge", 0.9537, 0.3695, 0.0394], ["O", 0.721, 0.1042, 0.5387], ["O", 0.4811, 0.7632, 0.6729], ["O", 0.1433, 0.8744, 0.045], ["O", 0.6291, 0.7687, 0.4825], ["Ge", 0.652, 0.6752, 0.3702], ["O", 0.9713, 0.0117, 0.5359], ["Ge", 0.4077, 0.2826, 0.2346], ["Al", 0.2687, 0.1312, 0.829], ["Ge", 0.6404, 0.5488, 0.0037], ["Al", 0.0171, 0.5772, 0.9102], ["O", 0.1926, 0.4751, 0.4556], ["O", 0.1033, 0.2119, 0.2008], ["O", 0.6976, 0.6665, 0.0678], ["O", 0.1139, 0.4979, 0.8296], ["Al", 0.1812, 0.2877, 0.647], ["O", 0.5919, 0.4259, 0.6209], ["O", 0.9638, 0.9491, 0.9326], ["Ge", 0.7127, 0.2973, 0.0479], ["Ge", 0.2003, 0.6331, 0.2597], ["O", 0.3796, 0.5785, 0.7808]]}, "structure_after_r2scan": {"lattice_angstrom": [[11.042, -0.237, -0.317], [-0.237, 12.236, 0.279], [-0.317, 0.279, 12.148]], "sites_fractional": [["Al", 0.6466, 0.1076, 0.6397], ["O", 0.7397, 0.2161, 0.1694], ["O", 0.6661, 0.4248, 0.0781], ["O", 0.4636, 0.3025, 0.7867], ["O", 0.5944, 0.2221, 0.9883], ["O", 0.8835, 0.4501, 0.6713], ["Al", 0.5049, 0.328, 0.6505], ["Al", 0.4979, 0.0136, 0.2264], ["O", 0.9694, 0.6235, 0.7814], ["Ge", 0.7775, 0.0907, 0.2306], ["O", 0.1868, 0.6888, 0.3693], ["O", 0.749, 0.6331, 0.6772], ["Ge", 0.372, 0.5676, 0.9216], ["Ge", 0.8468, 0.1461, 0.4839], ["O", 0.4838, 0.4527, 0.4384], ["O", 0.3353, 0.4304, 0.9299], ["O", 0.4209, 0.1382, 0.2691], ["Ge", 0.1123, 0.9895, 0.9673], ["O", 0.6501, 0.1633, 0.7724], ["O", 0.3547, 0.8407, 0.9473], ["Ge", 0.3364, 0.4004, 0.4554], ["Al", 0.034, 0.5064, 0.6855], ["O", 0.5095, 0.3655, 0.2327], ["O", 0.2916, 0.141, 0.6761], ["Al", 0.1957, 0.38, 0.8811], ["Ge", 0.4475, 0.9555, 0.9598], ["O", 0.8451, 0.3168, 0.9691], ["O", 0.4954, 0.9966, 0.0865], ["O", 0.8155, 0.8368, 0.5587], ["O", 0.52, 0.2051, 0.5834], ["O", 0.4081, 0.0949, 0.8859], ["O", 0.7206, 0.5447, 0.8813], ["O", 0.1055, 0.0306, 0.3748], ["O", 0.2028, 0.2646, 0.7993], ["Ge", 0.4965, 0.49, 0.2973], ["Ge", 0.7528, 0.4945, 0.609], ["O", 0.0735, 0.748, 0.9531], ["O", 0.9027, 0.0191, 0.1855], ["O", 0.752, 0.0041, 0.6972], ["Ge", 0.1925, 0.6202, 0.4991], ["Ge", 0.9933, 0.4752, 0.2655], ["O", 0.0069, 0.3978, 0.3847], ["Ge", 0.2867, 0.0429, 0.3246], ["O", 0.5137, 0.0106, 0.6367], ["O", 0.7697, 0.7487, 0.3048], ["O", 0.9226, 0.7879, 0.1223], ["Ge", 0.5399, 0.1981, 0.8555], ["Al", 0.1304, 0.0691, 0.5163], ["O", 0.6186, 0.5784, 0.2823], ["O", 0.9009, 0.5873, 0.2748], ["Al", 0.2331, 0.7765, 0.0237], ["Ge", 0.1309, 0.8939, 0.722], ["Ge", 0.1575, 0.2152, 0.0919], ["Ge", 0.5282, 0.902, 0.7361], ["O", 0.9745, 0.8896, 0.7344], ["Ge", 0.3186, 0.7218, 0.7092], ["O", 0.2435, 0.6375, 0.9569], ["O", 0.3474, 0.3481, 0.5935], ["Ge", 0.8694, 0.9477, 0.6391], ["Ge", 0.8329, 0.6899, 0.1916], ["Al", 0.0211, 0.3309, 0.5116], ["O", 0.8844, 0.1363, 0.343], ["Ge", 0.8229, 0.6373, 0.8194], ["O", 0.8794, 0.2712, 0.535], ["O", 0.2965, 0.2822, 0.1198], ["O", 0.1015, 0.3335, 0.9965], ["O", 0.3588, 0.5405, 0.2551], ["O", 0.5662, 0.938, 0.8706], ["O", 0.82, 0.7603, 0.8886], ["O", 0.1638, 0.1288, 0.9757], ["O", 0.1671, 0.9527, 0.5984], ["O", 0.5059, 0.5948, 0.0005], ["O", 0.0716, 0.6065, 0.581], ["O", 0.983, 0.5362, 0.9831], ["O", 0.1742, 0.7586, 0.7511], ["O", 0.3824, 0.9399, 0.2998], ["Ge", 0.028, 0.0881, 0.2548], ["O", 0.125, 0.527, 0.2057], ["O", 0.3168, 0.6802, 0.5743], ["Ge", 0.6946, 0.7529, 0.5989], ["Ge", 0.9369, 0.8092, 0.98], ["O", 0.1888, 0.0845, 0.2031], ["O", 0.9214, 0.3977, 0.1618], ["O", 0.1218, 0.2135, 0.5335], ["O", 0.1017, 0.3866, 0.627], ["O", 0.3012, 0.0803, 0.467], ["O", 0.611, 0.7926, 0.7036], ["O", 0.1746, 0.9966, 0.8277], ["O", 0.2988, 0.3026, 0.356], ["O", 0.2647, 0.729, 0.1574], ["O", 0.6515, 0.0174, 0.2693], ["O", 0.7745, 0.5439, 0.473], ["Al", 0.4006, 0.1049, 0.5839], ["Ge", 0.9635, 0.4018, 0.0262], ["O", 0.7017, 0.1053, 0.5046], ["O", 0.3785, 0.8551, 0.7157], ["O", 0.1841, 0.9087, 0.0626], ["O", 0.6146, 0.7083, 0.4818], ["Ge", 0.7031, 0.6444, 0.3877], ["O", 0.9504, 0.0456, 0.5498], ["Ge", 0.385, 0.276, 0.2427], ["Al", 0.2629, 0.1306, 0.8203], ["Ge", 0.655, 0.5522, 0.0103], ["Al", 0.0864, 0.6102, 0.8958], ["O", 0.2245, 0.4917, 0.4497], ["O", 0.0301, 0.2139, 0.1724], ["O", 0.7295, 0.6535, 0.0856], ["O", 0.1275, 0.4932, 0.8136], ["Al", 0.2104, 0.278, 0.649], ["O", 0.6215, 0.425, 0.6372], ["O", 0.9582, 0.9524, 0.9538], ["Ge", 0.7167, 0.2965, 0.0486], ["Ge", 0.2334, 0.6268, 0.2501], ["O", 0.3953, 0.6211, 0.7861]]}, "run_times": ["r²SCAN and HSE06 on the channel's crystal in our DFT code (8 atoms): 8 s on 16 vCPUs (Intel Xeon).", "melt, quench and vibrations of the glass with PET-MAD, 6 runs (114 atoms): 1,152 to 2,386 s each on 4 vCPUs (AMD EPYC, Intel Xeon).", "r²SCAN relaxation of the glass in our DFT code, 6 runs (114 atoms): 178 to 1,010 s each on 16 vCPUs (Intel Xeon).", "levels of the glass in our DFT code, once with HSE06 and twice with dielectric-dependent PBE0, 6 runs (114 atoms): 486 to 1,150 s each on 16 vCPUs (AMD EPYC, Intel Xeon).", "melt and quench of the insulator on the channel with PET-MAD, 10 runs (294 atoms): 722 to 1,691 s each on 16 vCPUs (AMD EPYC, Intel Xeon).", "r²SCAN relaxation of the stack in our DFT code, 10 runs (390 atoms): 276 to 544 s each on 16 vCPUs (Intel Xeon)."]}